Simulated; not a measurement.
{"formula": "Ho2OsGe2", "space_group": "C2/m", "property": "band gap", "method": {"name": "HSE06, without phonons or spin–orbit coupling", "program": "our DFT code", "known_error": "In our tests HSE06 closed several narrow gaps, of up to 0.3 eV, and an optical one of 0.75 eV. A zero can also be false where the real crystal has a lower symmetry."}, "notes": ["The remaining notes are on the crystal's structure and ground state.", "Ho is calculated as trivalent, with its 4f electrons held in the core, so their moment and levels are left out. Its PAW file is pslibrary's, regenerated with an added f projector that was set by agreement with VASP.", "The ground state's values with spin–orbit coupling are our DFT code's without it, plus the changes that VASP finds in r²SCAN, since our DFT code can't add it with our PAW files that hold 4f electrons in the core."], "structure": {"cell": {"a": 10.698, "b": 4.272, "c": 10.04, "beta": 118.11}, "sites": [["Ho", "4i", 0.0032, 0, 0.1744], ["Ho", "4i", 0.1832, 0, 0.6155], ["Os", "4i", 0.2694, 0, 0.1312], ["Ge", "4i", 0.3575, 0, 0.9388], ["Ge", "4i", 0.4874, 0, 0.6244]], "relaxed_in": "r²SCAN", "starting_structure": "a calculated one from the Materials Project"}, "values": {"band_gap_eV": 0.0}, "ground_state": {"method": "r²SCAN", "program": "our DFT code", "energy_above_hull_meV_per_atom": 0, "band_gap_eV": 0.0, "band_gap_with_spin_orbit_eV": 0.0, "magnetic_order_without_4f_moments": "none"}, "run_times": {"this_property": ["Our DFT code, HSE06 single point with band energies (10 atoms, 100 k-points, bands at 12 k-points): 7.6 min on 16 vCPUs (AMD EPYC)."]}}